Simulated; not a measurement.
{"material": "Ni₃B on GaSb(001)", "family": "metallic compounds on III–V and II–VI semiconductors", "design": {"semiconductor": "GaSb", "face": "(001)", "contact": "Ni3B"}, "name": "Ni₃B on GaSb(001)", "semiconductor": "GaSb", "semiconductor_face": "(001)", "contact": "Ni3B", "contact_structure": "relaxed from COD 8102955", "contact_space_group": "Pnma", "spin": "none, so any magnetic order is left out", "terminating_element": null, "segregated_element": null, "method": "Periodic cells of alternating semiconductor and contact, each with two interfaces and its own orientation of the contact, which takes the strain. The learned potential PET-MAD chose each cell's endings and arrangement. Our DFT code then relaxed all but the semiconductor's middle in r²SCAN (PAW, 480 eV). A barrier joins r²SCAN's Fermi level to the bulk's HSE06 band edges through the electrostatic potential in that middle, with spin–orbit coupling in the valence edge. It and the interface energy are means of the cell's two interfaces. The interface energy is against the bulk semiconductor and the strained contact, whose strain energy is the learned potential's, at the chemical potentials given, which are in the middle of any range that is left free, and against the pure element for any added atoms. That with no reservoir has each cell at the potentials that favour it least, of those that the two crystals allow. A relaxation has settled once its forces are under 0.12 eV/Å and the next step promises under 0.03 eV, or once they are under 0.35 eV/Å and two steps have gained under 0.03 eV.", "check_against_measurements": {"summary": "This method failed its comparison with measurements on such contacts. Against 47 published barriers of cleanly laid contacts on III–V crystals, nearly all pure metals and two on an antimony-covered face, it was 0.30 eV off (root mean square), and 0.19 eV too low on average. The difference between two contacts on one crystal was 0.22 eV off, which is worse than the 0.17 eV of predicting none, though the difference between two semiconductors under one metal did beat that. These compounds, the ordered alloys and interface energies are unchecked. So these values are this method's, and aren't known to be a real contact's.", "properties": {}}, "notes": ["every interface is clean and at 0 K; the search lets the outer 3 to 4 Å of each crystal mix, which for a reactive metal can take up most or all of the contact, as that may be only 11 Å thick", "the search is short and can miss the lowest arrangement, and the barriers have no image lowering or band bending", "the k-mesh is shifted to leave out the zone's centre, so states at a band's very edge aren't sampled; a negative barrier means that the Fermi level lies in the band, and its size is rough", "VASP supplied the band edges' small steps from the k-mesh to the true extrema, and the spin–orbit shift"], "caution": "Some of these results are doubtful; see the notes after them.", "electron_barrier_eV": 0.35, "hole_barrier_eV": 0.19, "hse06_band_gap_eV": 0.54, "interface_energy_J_per_m2": 0.93, "interface_energy_with_no_reservoir_J_per_m2": 1.1, "values_are": "means over the cells", "cells_without_a_result": 0, "barrier_standard_error_eV": 0.08, "barrier_standard_error_is": "from the 0.14 eV by which such a contact's cells usually scatter", "chemical_potentials_against_the_elements_eV": {"Ga": -0.23, "Sb": -0.23, "Ni": -0.16, "B": -0.48}, "cells": [{"contact_face": "(100)", "contact_strains_percent": [-0.1, -0.9], "area_angstrom2": 112.8, "formula": "B40Ga51Ni121Sb42", "electron_barrier_eV": 0.27, "hole_barrier_eV": 0.26, "interface_energy_J_per_m2": 1.13, "k_mesh": [4, 2, 1], "largest_force_eV_per_angstrom": 0.086, "relaxation_settled": true, "thickest_mixed_layer_angstrom": 0.6, "contact_atoms": 161, "contact_atoms_over_3.6_angstrom_from_the_semiconductors": 89, "structure_from_the_learned_potential": {"lattice_angstrom": [[8.672, 0.0, 0.0], [0.0, 13.008, 0.0], [-3.053, 4.097, 35.529]], "species": ["B", "B", "B", "B", "Ni", "Ni", "Ni", "Ni", "Ni", "Ni", "Ni", "Ni", "Ni", "Ni", "Ni", "Ni", "Ni", "Ni", "Ni", "B", "Ni", "B", "B", "B", "B", "Ni", "Ni", "Ni", "Ni", "Ni", "Ni", "Ni", "B", "B", "Ni", "B", "Ni", "Ni", "Ni", "Ni", "Ni", "Ni", "Ni", "Ga", "Ga", "Ni", "Ga", "Ga", "Ga", "Ga", "Ni", "Ga", "Sb", "Sb", "Sb", "Sb", "Sb", "Sb", "Ga", "Ga", "Ga", "Ga", "Ga", "Ga", "Sb", "Sb", "Sb", "Sb", "Sb", "Sb", "Ga", "Ga", "Ga", "Ga", "Ga", "Ga", "Sb", "Sb", "Sb", "Sb", "Sb", "Sb", "Ga", "Ga", "Ga", "Ga", "Ga", "Ga", "Sb", "Sb", "Sb", "Sb", "Sb", "Sb", "Ga", "Ga", "Ga", "Ga", "Ga", "Ga", "Sb", "Sb", "Sb", "Sb", "Sb", "Sb", "Ga", "Ga", "Ga", "Ga", "Ga", "Ga", "Sb", "Sb", "Sb", "Sb", "Sb", "Sb", "Ga", "Ga", "Ga", "Ga", "Ga", "Ga", "Sb", "Sb", "Sb", "Sb", "Sb", "Sb", "Ga", "Ga", "Ga", "Ga", "Ga", "Ga", "Ga", "Ga", "Ni", "Ni", "Ni", "Ni", "Ni", "Ni", "Ni", "Ni", "B", "B", "B", "B", "Ni", "Ni", "Ni", "Ni", "Ni", "Ni", "Ni", "Ni", "B", "B", "B", "B", "Ni", "Ni", "Ni", "Ni", "Ni", "Ni", "Ni", "Ni", "Ni", "Ni", "Ni", "Ni", "Ni", "Ni", "Ni", "Ni", "B", "B", "B", "B", "Ni", "Ni", "Ni", "Ni", "Ni", "Ni", "Ni", "Ni", "B", "B", "B", "B", "Ni", "Ni", "Ni", "Ni", "Ni", "Ni", "Ni", "Ni", "Ni", "Ni", "Ni", "Ni", "Ni", "Ni", "Ni", "Ni", "B", "B", "B", "B", "Ni", "Ni", "Ni", "Ni", "Ni", "Ni", "Ni", "Ni", "B", "B", "B", "B", "Ni", "Ni", "Ni", "Ni", "Ni", "Ni", "Ni", "Ni", "Ni", "Ni", "Ni", "Ni", "Ni", "Ni", "Ni", "Ni", "B", "B", "B", "B", "Ni", "Ni", "Ni", "Ni", "Ni", "Ni", "Ni", "Ni"], "cartesian_positions_angstrom": [[3.935, 2.403, -15.236], [8.268, 2.4, -15.249], [8.194, 8.91, -15.197], [3.976, 8.91, -15.051], [7.273, 10.908, -14.902], [7.331, 6.881, -14.933], [2.99, 4.463, -14.895], [7.315, 4.451, -14.912], [7.293, 0.34, -14.89], [2.987, 0.338, -14.829], [2.999, 6.994, -14.696], [3.026, 10.846, -14.652], [5.179, 3.663, -14.265], [5.199, 1.197, -14.209], [0.803, 1.15, -14.204], [0.847, 3.597, -14.211], [0.787, 10.154, -14.151], [0.781, 7.709, -14.15], [5.279, 7.634, -14.052], [2.336, 8.943, -14.057], [5.211, 10.112, -13.887], [1.673, 12.143, -13.779], [1.763, 5.608, -13.777], [6.119, 5.734, -13.779], [6.192, 12.08, -13.668], [7.372, 2.416, -13.446], [7.364, 8.898, -13.335], [3.283, 2.427, -13.344], [8.537, 5.582, -13.176], [4.207, 5.606, -13.098], [8.429, 12.161, -13.062], [4.278, 12.258, -13.023], [1.451, 2.384, -12.761], [5.522, 2.529, -12.673], [3.572, 8.536, -12.61], [5.584, 8.793, -12.471], [6.434, 4.395, -12.35], [2.096, 0.462, -12.312], [6.371, 0.505, -12.235], [2.154, 4.284, -12.248], [1.996, 6.791, -12.169], [2.13, 10.974, -12.1], [6.474, 10.885, -11.814], [0.013, 10.156, -11.825], [8.44, 7.396, -11.817], [6.063, 6.919, -11.768], [8.558, 1.139, -11.704], [8.59, 3.75, -11.663], [4.253, 10.514, -11.438], [4.214, 1.172, -11.443], [4.4, 3.565, -11.356], [3.719, 5.96, -10.86], [2.106, 8.686, -10.368], [6.362, 8.816, -10.062], [2.235, 12.599, -10.013], [6.431, 4.974, -9.986], [6.605, 12.638, -9.953], [2.264, 3.365, -9.848], [0.068, 4.367, -8.568], [8.661, 8.685, -8.517], [4.287, 4.416, -8.439], [4.196, 8.73, -8.464], [4.406, 12.998, -8.444], [0.079, 12.988, -8.416], [4.366, 2.188, -6.926], [4.312, 6.568, -6.9], [4.324, 10.856, -6.878], [-0.025, 2.198, -6.941], [0.024, 6.509, -6.954], [0.013, 10.818, -6.904], [6.504, 10.84, -5.366], [6.504, 2.168, -5.366], [6.504, 6.504, -5.366], [2.168, 10.84, -5.366], [2.168, 2.168, -5.366], [2.168, 6.504, -5.366], [6.504, 13.008, -3.833], [6.504, 4.336, -3.833], [6.504, 8.672, -3.833], [2.168, 13.008, -3.833], [2.168, 4.336, -3.833], [2.168, 8.672, -3.833], [0.0, 8.672, -2.3], [0.0, 0.0, -2.3], [0.0, 4.336, -2.3], [4.336, 8.672, -2.3], [4.336, 0.0, -2.3], [4.336, 4.336, -2.3], [0.0, 10.84, -0.766], [0.0, 2.168, -0.766], [0.0, 6.504, -0.766], [4.336, 10.84, -0.766], [4.336, 2.168, -0.766], [4.336, 6.504, -0.766], [2.168, 6.504, 0.766], [2.168, 10.84, 0.766], [2.168, 2.168, 0.766], [6.504, 6.504, 0.766], [6.504, 10.84, 0.766], [6.504, 2.168, 0.766], [2.168, 8.672, 2.3], [2.168, 13.008, 2.3], [2.168, 4.336, 2.3], [6.504, 8.672, 2.3], [6.504, 13.008, 2.3], [6.504, 4.336, 2.3], [4.336, 4.336, 3.833], [4.336, 8.672, 3.833], [4.336, 0.0, 3.833], [0.0, 4.336, 3.833], [0.0, 8.672, 3.833], [0.0, 0.0, 3.833], [4.336, 6.504, 5.366], [4.336, 10.84, 5.366], [4.336, 2.168, 5.366], [0.0, 6.504, 5.366], [0.0, 10.84, 5.366], [0.0, 2.168, 5.366], [6.513, 2.129, 6.969], [6.504, 6.501, 6.814], [6.512, 10.872, 6.969], [2.162, 2.133, 6.966], [2.163, 6.5, 6.82], [2.161, 10.87, 6.969], [6.549, 4.437, 8.382], [6.544, 8.565, 8.383], [2.177, 8.567, 8.391], [2.176, 4.433, 8.391], [7.029, -0.002, 8.676], [1.663, 0.001, 8.693], [4.382, 4.71, 10.08], [4.384, 8.302, 10.089], [0.054, 8.34, 10.176], [0.054, 4.662, 10.183], [4.37, 1.792, 10.259], [4.371, 11.201, 10.274], [0.047, 11.062, 10.445], [0.047, 1.944, 10.455], [6.526, 11.761, 10.921], [6.524, 1.244, 10.919], [2.202, 1.24, 10.93], [2.2, 11.764, 10.93], [2.238, 7.825, 10.922], [6.537, 7.822, 10.908], [6.532, 5.183, 10.907], [2.237, 5.18, 10.924], [7.203, 9.759, 11.396], [3.03, 9.765, 11.408], [3.04, 3.232, 11.408], [7.19, 3.239, 11.394], [4.415, 6.502, 11.717], [0.092, 6.504, 11.726], [4.398, -0.002, 11.829], [0.064, 13.004, 11.878], [5.336, 3.241, 11.972], [5.353, 9.761, 11.986], [1.194, 3.254, 12.088], [1.185, 9.748, 12.086], [6.835, 6.501, 12.435], [2.494, 6.502, 12.452], [6.821, 13.006, 12.516], [2.488, 13.005, 12.528], [7.775, 4.475, 12.848], [7.77, 8.526, 12.857], [7.743, 10.97, 12.894], [7.743, 2.033, 12.892], [3.419, 8.517, 12.909], [3.395, 10.987, 12.922], [3.419, 4.485, 12.909], [3.391, 2.013, 12.925], [5.611, 5.274, 13.55], [5.61, 7.723, 13.556], [1.266, 5.284, 13.576], [1.267, 7.715, 13.577], [5.597, 1.232, 13.588], [5.597, 11.772, 13.591], [1.257, 11.775, 13.613], [1.256, 1.224, 13.615], [4.678, 3.246, 13.909], [4.675, 9.754, 13.915], [0.313, 3.254, 13.927], [0.314, 9.746, 13.929], [7.666, 6.498, 14.324], [7.658, 13.007, 14.366], [3.333, 6.501, 14.344], [3.303, 13.004, 14.384], [6.533, 9.738, 14.68], [6.534, 3.266, 14.673], [2.172, 9.744, 14.709], [2.169, 3.256, 14.711], [5.203, 6.496, 15.11], [5.163, 13.008, 15.127], [0.855, 6.497, 15.132], [0.847, 13.005, 15.154], [8.592, 10.975, 15.475], [8.613, 4.48, 15.467], [4.246, 10.977, 15.456], [4.271, 4.476, 15.442], [8.612, 8.515, 15.466], [8.593, 2.03, 15.478], [4.271, 8.521, 15.448], [4.244, 2.028, 15.451], [6.444, 5.274, 16.182], [6.414, 11.785, 16.153], [2.112, 5.268, 16.189], [2.088, 11.781, 16.206], [6.445, 7.716, 16.182], [6.413, 1.228, 16.148], [2.11, 7.719, 16.189], [2.09, 1.225, 16.204], [7.363, 9.732, 16.51], [7.347, 3.27, 16.508], [3.031, 9.75, 16.526], [3.033, 3.252, 16.533], [0.048, 6.493, 16.979], [0.033, 13.011, 16.991], [4.372, 6.493, 16.962], [4.341, 13.014, 16.973], [5.493, 9.762, 17.244], [5.473, 3.239, 17.257], [1.164, 9.763, 17.306], [1.164, 3.237, 17.318], [6.853, 6.491, 17.725], [6.798, 13.018, 17.676], [2.498, 6.482, 17.724], [2.459, 13.012, 17.764], [7.754, 10.991, 18.025], [7.78, 4.456, 18.076], [3.414, 10.987, 18.077], [3.422, 4.452, 18.095], [7.783, 8.538, 18.071], [7.75, 2.02, 18.026], [3.438, 8.538, 18.07], [3.391, 2.018, 18.099], [5.613, 5.257, 18.774], [5.599, 11.796, 18.759], [1.272, 5.249, 18.806], [1.227, 11.788, 18.854], [5.625, 7.736, 18.767], [5.584, 1.217, 18.779], [1.279, 7.725, 18.765], [1.22, 1.229, 18.872], [0.29, 9.839, 19.148], [0.293, 3.178, 19.173], [4.72, 9.758, 19.076], [4.703, 3.226, 19.105], [7.699, 6.486, 19.548], [7.712, 13.024, 19.497], [3.364, 6.499, 19.525], [3.268, 13.004, 19.606], [6.583, 9.797, 19.886], [6.579, 3.208, 19.875], [2.17, 9.782, 19.886], [2.149, 3.205, 20.0]]}, "structure_relaxed_in_r2scan": {"lattice_angstrom": [[8.672, 0.0, 0.0], [0.0, 13.008, 0.0], [-3.061, 4.097, 35.496]], "species": ["B", "B", "B", "B", "Ni", "Ni", "Ni", "Ni", "Ni", "Ni", "Ni", "Ni", "Ni", "Ni", "Ni", "Ni", "Ni", "Ni", "Ni", "B", "Ni", "B", "B", "B", "B", "Ni", "Ni", "Ni", "Ni", "Ni", "Ni", "Ni", "B", "B", "Ni", "B", "Ni", "Ni", "Ni", "Ni", "Ni", "Ni", "Ni", "Ga", "Ga", "Ni", "Ga", "Ga", "Ga", "Ga", "Ni", "Ga", "Sb", "Sb", "Sb", "Sb", "Sb", "Sb", "Ga", "Ga", "Ga", "Ga", "Ga", "Ga", "Sb", "Sb", "Sb", "Sb", "Sb", "Sb", "Ga", "Ga", "Ga", "Ga", "Ga", "Ga", "Sb", "Sb", "Sb", "Sb", "Sb", "Sb", "Ga", "Ga", "Ga", "Ga", "Ga", "Ga", "Sb", "Sb", "Sb", "Sb", "Sb", "Sb", "Ga", "Ga", "Ga", "Ga", "Ga", "Ga", "Sb", "Sb", "Sb", "Sb", "Sb", "Sb", "Ga", "Ga", "Ga", "Ga", "Ga", "Ga", "Sb", "Sb", "Sb", "Sb", "Sb", "Sb", "Ga", "Ga", "Ga", "Ga", "Ga", "Ga", "Sb", "Sb", "Sb", "Sb", "Sb", "Sb", "Ga", "Ga", "Ga", "Ga", "Ga", "Ga", "Ga", "Ga", "Ni", "Ni", "Ni", "Ni", "Ni", "Ni", "Ni", "Ni", "B", "B", "B", "B", "Ni", "Ni", "Ni", "Ni", "Ni", "Ni", "Ni", "Ni", "B", "B", "B", "B", "Ni", "Ni", "Ni", "Ni", "Ni", "Ni", "Ni", "Ni", "Ni", "Ni", "Ni", "Ni", "Ni", "Ni", "Ni", "Ni", "B", "B", "B", "B", "Ni", "Ni", "Ni", "Ni", "Ni", "Ni", "Ni", "Ni", "B", "B", "B", "B", "Ni", "Ni", "Ni", "Ni", "Ni", "Ni", "Ni", "Ni", "Ni", "Ni", "Ni", "Ni", "Ni", "Ni", "Ni", "Ni", "B", "B", "B", "B", "Ni", "Ni", "Ni", "Ni", "Ni", "Ni", "Ni", "Ni", "B", "B", "B", "B", "Ni", "Ni", "Ni", "Ni", "Ni", "Ni", "Ni", "Ni", "Ni", "Ni", "Ni", "Ni", "Ni", "Ni", "Ni", "Ni", "B", "B", "B", "B", "Ni", "Ni", "Ni", "Ni", "Ni", "Ni", "Ni", "Ni"], "cartesian_positions_angstrom": [[3.944, 2.397, -15.229], [8.264, 2.407, -15.239], [8.229, 8.92, -15.208], [3.973, 8.908, -15.05], [7.291, 10.917, -14.907], [7.351, 6.878, -14.937], [2.985, 4.457, -14.894], [7.315, 4.446, -14.916], [7.293, 0.347, -14.873], [2.985, 0.35, -14.833], [3.006, 6.985, -14.724], [3.031, 10.851, -14.67], [5.181, 3.685, -14.281], [5.202, 1.203, -14.188], [0.796, 1.146, -14.212], [0.843, 3.606, -14.213], [0.803, 10.152, -14.143], [0.794, 7.705, -14.172], [5.298, 7.636, -14.084], [2.351, 8.944, -14.035], [5.216, 10.127, -13.917], [1.705, 12.136, -13.774], [1.773, 5.617, -13.786], [6.12, 5.747, -13.797], [6.162, 12.076, -13.694], [7.368, 2.421, -13.427], [7.361, 8.911, -13.366], [3.316, 2.458, -13.333], [8.537, 5.592, -13.202], [4.199, 5.61, -13.117], [8.46, 12.141, -13.09], [4.251, 12.265, -13.033], [1.468, 2.389, -12.795], [5.505, 2.567, -12.674], [3.606, 8.455, -12.616], [5.594, 8.81, -12.47], [6.417, 4.421, -12.364], [2.116, 0.489, -12.316], [6.398, 0.457, -12.248], [2.157, 4.285, -12.251], [1.96, 6.784, -12.172], [2.101, 11.006, -12.06], [6.47, 10.867, -11.798], [0.002, 10.132, -11.823], [8.404, 7.411, -11.852], [6.009, 6.946, -11.746], [8.569, 1.125, -11.736], [8.574, 3.761, -11.694], [4.24, 10.487, -11.527], [4.255, 1.17, -11.48], [4.417, 3.584, -11.293], [3.673, 5.921, -10.874], [2.129, 8.661, -10.375], [6.376, 8.816, -10.043], [2.241, 12.628, -10.0], [6.462, 4.996, -9.978], [6.612, 12.623, -9.945], [2.183, 3.308, -9.829], [0.094, 4.422, -8.525], [8.694, 8.705, -8.518], [4.267, 4.368, -8.489], [4.183, 8.708, -8.469], [4.408, 12.986, -8.43], [0.076, 13.006, -8.4], [4.367, 2.178, -6.926], [4.313, 6.531, -6.92], [4.323, 10.837, -6.878], [-0.019, 2.216, -6.936], [0.015, 6.546, -6.925], [0.015, 10.829, -6.898], [6.504, 10.84, -5.366], [6.504, 2.168, -5.366], [6.504, 6.504, -5.366], [2.168, 10.84, -5.366], [2.168, 2.168, -5.366], [2.168, 6.504, -5.366], [6.504, 13.008, -3.833], [6.504, 4.336, -3.833], [6.504, 8.672, -3.833], [2.168, 13.008, -3.833], [2.168, 4.336, -3.833], [2.168, 8.672, -3.833], [0.0, 8.672, -2.3], [0.0, 0.0, -2.3], [0.0, 4.336, -2.3], [4.336, 8.672, -2.3], [4.336, 0.0, -2.3], [4.336, 4.336, -2.3], [0.0, 10.84, -0.766], [0.0, 2.168, -0.766], [0.0, 6.504, -0.766], [4.336, 10.84, -0.766], [4.336, 2.168, -0.766], [4.336, 6.504, -0.766], [2.168, 6.504, 0.766], [2.168, 10.84, 0.766], [2.168, 2.168, 0.766], [6.504, 6.504, 0.766], [6.504, 10.84, 0.766], [6.504, 2.168, 0.766], [2.168, 8.672, 2.3], [2.168, 13.008, 2.3], [2.168, 4.336, 2.3], [6.504, 8.672, 2.3], [6.504, 13.008, 2.3], [6.504, 4.336, 2.3], [4.336, 4.336, 3.833], [4.336, 8.672, 3.833], [4.336, 0.0, 3.833], [0.0, 4.336, 3.833], [0.0, 8.672, 3.833], [0.0, 0.0, 3.833], [4.336, 6.504, 5.366], [4.336, 10.84, 5.366], [4.336, 2.168, 5.366], [0.0, 6.504, 5.366], [0.0, 10.84, 5.366], [0.0, 2.168, 5.366], [6.51, 2.114, 6.98], [6.509, 6.502, 6.819], [6.51, 10.891, 6.98], [2.162, 2.117, 6.984], [2.167, 6.502, 6.819], [2.163, 10.888, 6.984], [6.565, 4.436, 8.39], [6.564, 8.568, 8.391], [2.197, 8.567, 8.398], [2.195, 4.438, 8.398], [7.011, -0.003, 8.674], [1.628, -0.002, 8.691], [4.396, 4.754, 10.058], [4.398, 8.255, 10.064], [0.065, 8.309, 10.155], [0.064, 4.692, 10.16], [4.34, 1.778, 10.258], [4.341, 11.22, 10.262], [0.017, 11.082, 10.44], [0.018, 1.922, 10.443], [6.501, 11.746, 10.953], [6.499, 1.257, 10.95], [2.173, 1.244, 10.962], [2.172, 11.755, 10.964], [2.252, 7.819, 10.938], [6.55, 7.822, 10.938], [6.547, 5.182, 10.936], [2.251, 5.185, 10.938], [7.186, 9.756, 11.432], [3.027, 9.768, 11.415], [3.033, 3.234, 11.412], [7.18, 3.245, 11.428], [4.42, 6.502, 11.739], [0.099, 6.503, 11.754], [4.392, -0.004, 11.848], [0.064, 13.005, 11.913], [5.299, 3.25, 11.949], [5.306, 9.752, 11.956], [1.163, 3.263, 12.062], [1.156, 9.737, 12.061], [6.846, 6.501, 12.455], [2.505, 6.501, 12.47], [6.82, 13.006, 12.532], [2.49, 13.005, 12.552], [7.772, 4.48, 12.878], [7.769, 8.522, 12.886], [7.755, 10.971, 12.903], [7.756, 2.032, 12.899], [3.409, 8.514, 12.924], [3.4, 10.992, 12.928], [3.408, 4.487, 12.923], [3.398, 2.009, 12.928], [5.609, 5.274, 13.549], [5.608, 7.726, 13.553], [1.267, 5.286, 13.579], [1.268, 7.714, 13.58], [5.601, 1.239, 13.585], [5.602, 11.765, 13.588], [1.263, 11.773, 13.623], [1.262, 1.23, 13.623], [4.678, 3.244, 13.902], [4.676, 9.758, 13.908], [0.321, 3.249, 13.924], [0.322, 9.753, 13.926], [7.661, 6.498, 14.338], [7.65, 13.008, 14.383], [3.331, 6.5, 14.353], [3.299, 13.006, 14.404], [6.53, 9.733, 14.666], [6.532, 3.269, 14.658], [2.172, 9.741, 14.694], [2.17, 3.26, 14.696], [5.206, 6.497, 15.11], [5.17, 13.008, 15.12], [0.853, 6.497, 15.135], [0.845, 13.008, 15.156], [8.586, 10.979, 15.463], [8.605, 4.48, 15.451], [4.239, 10.978, 15.44], [4.267, 4.477, 15.425], [8.604, 8.518, 15.449], [8.587, 2.028, 15.466], [4.268, 8.521, 15.429], [4.236, 2.029, 15.435], [6.436, 5.275, 16.182], [6.408, 11.781, 16.152], [2.106, 5.272, 16.185], [2.08, 11.784, 16.204], [6.437, 7.714, 16.181], [6.405, 1.234, 16.149], [2.102, 7.719, 16.184], [2.081, 1.226, 16.205], [7.364, 9.737, 16.498], [7.346, 3.268, 16.496], [3.036, 9.746, 16.51], [3.038, 3.255, 16.518], [0.048, 6.493, 16.98], [0.038, 13.01, 16.998], [4.376, 6.491, 16.963], [4.341, 13.014, 16.966], [5.487, 9.757, 17.213], [5.468, 3.245, 17.228], [1.166, 9.764, 17.273], [1.164, 3.238, 17.288], [6.852, 6.49, 17.712], [6.793, 13.018, 17.652], [2.499, 6.488, 17.709], [2.463, 13.014, 17.749], [7.763, 10.991, 18.013], [7.783, 4.456, 18.05], [3.425, 10.987, 18.046], [3.428, 4.457, 18.071], [7.789, 8.539, 18.042], [7.76, 2.022, 18.01], [3.445, 8.53, 18.043], [3.402, 2.022, 18.074], [5.617, 5.254, 18.772], [5.608, 11.797, 18.732], [1.275, 5.252, 18.79], [1.239, 11.793, 18.827], [5.631, 7.734, 18.754], [5.594, 1.223, 18.744], [1.283, 7.727, 18.757], [1.228, 1.23, 18.853], [0.302, 9.822, 19.111], [0.302, 3.191, 19.141], [4.719, 9.752, 19.042], [4.704, 3.236, 19.078], [7.697, 6.484, 19.541], [7.694, 13.02, 19.487], [3.353, 6.491, 19.52], [3.285, 13.007, 19.586], [6.577, 9.791, 19.845], [6.58, 3.202, 19.846], [2.176, 9.79, 19.843], [2.158, 3.213, 19.943]]}}, {"contact_face": "(110)", "contact_strains_percent": [4.1, -0.1], "area_angstrom2": 75.2, "formula": "B24Ga32Ni77Sb32", "electron_barrier_eV": 0.41, "hole_barrier_eV": 0.13, "interface_energy_J_per_m2": 0.84, "k_mesh": [4, 4, 1], "largest_force_eV_per_angstrom": 0.041, "relaxation_settled": true, "thickest_mixed_layer_angstrom": 1.0, "contact_atoms": 101, "contact_atoms_over_3.6_angstrom_from_the_semiconductors": 52, "structure_from_the_learned_potential": {"lattice_angstrom": [[8.672, 0.0, 0.0], [0.0, 8.672, 0.0], [2.211, 2.322, 36.49]], "species": ["Ni", "Ni", "B", "B", "Ni", "Ni", "Ni", "Ni", "Ni", "Ni", "Ni", "Ni", "Ni", "B", "B", "Ni", "B", "B", "Ni", "Ni", "Ni", "Ni", "Ga", "Ni", "Ni", "Ni", "Ga", "Ga", "Ni", "Ga", "Ni", "Sb", "Sb", "Sb", "Sb", "Ga", "Ga", "Ga", "Ga", "Sb", "Sb", "Sb", "Sb", "Ga", "Ga", "Ga", "Ga", "Sb", "Sb", "Sb", "Sb", "Ga", "Ga", "Ga", "Ga", "Sb", "Sb", "Sb", "Sb", "Ga", "Ga", "Ga", "Ga", "Sb", "Sb", "Sb", "Sb", "Ga", "Ga", "Ga", "Ga", "Sb", "Sb", "Sb", "Sb", "Ga", "Ga", "Ga", "Ga", "Sb", "Sb", "Sb", "Sb", "Ga", "Ga", "Ga", "Ga", "Sb", "Sb", "Sb", "Sb", "Ni", "Ni", "Ni", "Ni", "Ni", "Ni", "B", "B", "Ni", "Ni", "Ni", "Ni", "B", "B", "Ni", "Ni", "Ni", "Ni", "Ni", "Ni", "Ni", "Ni", "Ni", "Ni", "B", "B", "Ni", "Ni", "B", "B", "Ni", "Ni", "Ni", "Ni", "Ni", "Ni", "Ni", "Ni", "B", "B", "Ni", "Ni", "Ni", "Ni", "B", "B", "Ni", "Ni", "Ni", "Ni", "Ni", "Ni", "Ni", "Ni", "B", "B", "Ni", "Ni", "Ni", "Ni", "B", "B", "Ni", "Ni", "Ni", "Ni", "Ni", "Ni", "Ni", "Ni", "B", "B", "Ni", "Ni"], "cartesian_positions_angstrom": [[8.618, 3.771, -14.703], [8.604, 8.17, -14.707], [1.547, 0.703, -14.63], [1.599, 4.963, -14.61], [6.154, 0.271, -14.373], [3.577, 4.574, -14.315], [3.51, 0.342, -14.319], [4.616, 6.868, -14.319], [6.156, 4.85, -14.17], [4.834, 2.445, -14.131], [2.124, 2.562, -14.061], [2.056, 6.831, -14.045], [8.307, 5.941, -13.788], [6.833, 3.014, -13.739], [6.564, 7.015, -13.66], [8.318, 1.632, -13.55], [3.326, 7.834, -12.819], [3.524, 3.29, -12.78], [1.522, 0.128, -12.646], [1.84, 4.626, -12.573], [7.663, 8.194, -12.448], [7.924, 3.835, -12.282], [4.288, 5.599, -12.248], [5.164, 7.927, -12.218], [5.446, 3.561, -12.114], [3.697, 1.439, -12.127], [6.264, 1.413, -12.095], [1.212, 2.429, -11.812], [6.699, 5.991, -11.759], [0.419, 6.475, -11.722], [2.594, 6.871, -11.269], [6.564, 7.982, -10.06], [2.212, 0.332, -10.054], [6.553, 4.263, -9.992], [2.134, 4.644, -9.979], [4.392, 8.614, -8.5], [0.023, 0.017, -8.497], [4.348, 4.292, -8.463], [0.017, 4.362, -8.393], [4.327, 6.47, -6.91], [4.357, 2.124, -6.932], [0.005, 6.544, -6.889], [-0.014, 2.166, -6.915], [6.504, 2.168, -5.366], [6.504, 6.504, -5.366], [2.168, 2.168, -5.366], [2.168, 6.504, -5.366], [6.504, 4.336, -3.833], [6.504, 8.672, -3.833], [2.168, 4.336, -3.833], [2.168, 8.672, -3.833], [0.0, 0.0, -2.3], [0.0, 4.336, -2.3], [4.336, 0.0, -2.3], [4.336, 4.336, -2.3], [0.0, 2.168, -0.766], [0.0, 6.504, -0.766], [4.336, 2.168, -0.766], [4.336, 6.504, -0.766], [2.168, 6.504, 0.766], [2.168, 2.168, 0.766], [6.504, 6.504, 0.766], [6.504, 2.168, 0.766], [2.168, 8.672, 2.3], [2.168, 4.336, 2.3], [6.504, 8.672, 2.3], [6.504, 4.336, 2.3], [4.336, 4.336, 3.833], [4.336, 0.0, 3.833], [0.0, 4.336, 3.833], [0.0, 0.0, 3.833], [4.336, 6.504, 5.366], [4.336, 2.168, 5.366], [0.0, 6.504, 5.366], [0.0, 2.168, 5.366], [6.512, 2.1, 6.89], [6.509, 6.438, 6.886], [2.157, 2.21, 6.936], [2.159, 6.549, 6.933], [6.619, 4.267, 8.401], [6.62, 8.597, 8.405], [2.147, 4.389, 8.499], [2.144, 0.046, 8.504], [4.434, 4.312, 9.964], [4.434, 8.646, 9.965], [0.03, 4.496, 10.243], [0.031, 0.082, 10.265], [2.642, 6.803, 11.585], [2.63, 2.467, 11.585], [6.13, 6.09, 11.73], [6.14, 1.764, 11.731], [0.143, 6.073, 12.104], [0.141, 1.684, 12.126], [7.397, 3.929, 12.207], [7.359, 8.256, 12.224], [4.71, 3.993, 12.342], [4.704, 8.337, 12.341], [0.514, 7.955, 12.798], [0.525, 3.569, 12.813], [2.269, 0.36, 12.865], [2.264, 4.693, 12.858], [4.194, 6.177, 13.652], [4.192, 1.841, 13.653], [5.777, 7.428, 13.85], [5.771, 3.087, 13.859], [1.745, 7.004, 14.134], [1.756, 2.672, 14.153], [7.772, 2.674, 14.231], [7.778, 7.014, 14.242], [0.265, 4.824, 14.311], [6.313, 4.949, 14.29], [6.309, 0.617, 14.296], [0.273, 0.483, 14.341], [3.946, 8.328, 14.767], [3.947, 3.994, 14.772], [2.227, 5.174, 14.793], [2.236, 0.839, 14.799], [5.811, 6.956, 15.743], [5.818, 2.619, 15.749], [7.496, 5.735, 15.771], [7.509, 1.393, 15.766], [3.446, 6.042, 16.132], [3.453, 1.702, 16.137], [0.806, 6.12, 16.264], [0.826, 1.78, 16.277], [1.965, 8.272, 16.315], [1.965, 3.947, 16.323], [7.996, 8.203, 16.414], [7.991, 3.871, 16.386], [3.938, 7.906, 16.731], [3.936, 3.568, 16.732], [5.613, 0.45, 16.772], [5.608, 4.788, 16.772], [7.472, 6.12, 17.731], [7.496, 1.776, 17.72], [0.481, 7.326, 17.844], [0.49, 3.031, 17.808], [5.104, 7.063, 18.152], [5.096, 2.698, 18.144], [2.466, 6.949, 18.269], [2.474, 2.614, 18.268], [3.619, 0.449, 18.306], [3.622, 4.786, 18.301], [0.982, 0.521, 18.416], [0.971, 4.892, 18.42], [5.596, 0.828, 18.714], [5.612, 5.2, 18.712], [7.28, 8.288, 18.818], [7.271, 3.94, 18.776], [0.468, 6.95, 19.805], [0.482, 2.607, 19.752], [2.149, 5.733, 19.83], [2.15, 1.382, 19.824], [6.805, 5.969, 20.152], [6.747, 1.762, 20.087], [4.126, 6.141, 20.246], [4.119, 1.797, 20.275], [5.282, 8.314, 20.293], [5.245, 3.982, 20.255], [2.67, 8.197, 20.426], [2.639, 3.877, 20.43], [7.257, 7.827, 20.746], [7.237, 3.616, 20.732], [0.246, 0.446, 20.836], [0.293, 4.753, 20.852]]}, "structure_relaxed_in_r2scan": {"lattice_angstrom": [[8.672, 0.0, 0.0], [0.0, 8.672, 0.0], [2.148, 2.322, 36.473]], "species": ["Ni", "Ni", "B", "B", "Ni", "Ni", "Ni", "Ni", "Ni", "Ni", "Ni", "Ni", "Ni", "B", "B", "Ni", "B", "B", "Ni", "Ni", "Ni", "Ni", "Ga", "Ni", "Ni", "Ni", "Ga", "Ga", "Ni", "Ga", "Ni", "Sb", "Sb", "Sb", "Sb", "Ga", "Ga", "Ga", "Ga", "Sb", "Sb", "Sb", "Sb", "Ga", "Ga", "Ga", "Ga", "Sb", "Sb", "Sb", "Sb", "Ga", "Ga", "Ga", "Ga", "Sb", "Sb", "Sb", "Sb", "Ga", "Ga", "Ga", "Ga", "Sb", "Sb", "Sb", "Sb", "Ga", "Ga", "Ga", "Ga", "Sb", "Sb", "Sb", "Sb", "Ga", "Ga", "Ga", "Ga", "Sb", "Sb", "Sb", "Sb", "Ga", "Ga", "Ga", "Ga", "Sb", "Sb", "Sb", "Sb", "Ni", "Ni", "Ni", "Ni", "Ni", "Ni", "B", "B", "Ni", "Ni", "Ni", "Ni", "B", "B", "Ni", "Ni", "Ni", "Ni", "Ni", "Ni", "Ni", "Ni", "Ni", "Ni", "B", "B", "Ni", "Ni", "B", "B", "Ni", "Ni", "Ni", "Ni", "Ni", "Ni", "Ni", "Ni", "B", "B", "Ni", "Ni", "Ni", "Ni", "B", "B", "Ni", "Ni", "Ni", "Ni", "Ni", "Ni", "Ni", "Ni", "B", "B", "Ni", "Ni", "Ni", "Ni", "B", "B", "Ni", "Ni", "Ni", "Ni", "Ni", "Ni", "Ni", "Ni", "B", "B", "Ni", "Ni"], "cartesian_positions_angstrom": [[8.616, 3.786, -14.699], [8.607, 8.171, -14.705], [1.561, 0.69, -14.627], [1.606, 4.98, -14.621], [6.179, 0.279, -14.379], [3.576, 4.573, -14.31], [3.527, 0.325, -14.316], [4.63, 6.862, -14.316], [6.188, 4.86, -14.18], [4.814, 2.447, -14.147], [2.09, 2.558, -14.07], [2.059, 6.845, -14.067], [8.333, 5.943, -13.767], [6.818, 3.002, -13.731], [6.578, 7.012, -13.649], [8.315, 1.645, -13.565], [3.307, 7.843, -12.805], [3.494, 3.294, -12.777], [1.502, 0.13, -12.654], [1.792, 4.63, -12.591], [7.659, 8.217, -12.457], [7.922, 3.839, -12.292], [4.281, 5.616, -12.253], [5.154, 7.931, -12.236], [5.436, 3.577, -12.136], [3.66, 1.446, -12.159], [6.219, 1.412, -12.092], [1.207, 2.426, -11.804], [6.7, 6.01, -11.752], [0.425, 6.527, -11.696], [2.605, 6.886, -11.235], [6.559, 7.954, -10.059], [2.221, 0.378, -10.058], [6.573, 4.258, -10.002], [2.141, 4.677, -9.999], [4.393, 8.594, -8.509], [0.03, 0.021, -8.528], [4.359, 4.278, -8.482], [0.03, 4.366, -8.386], [4.322, 6.455, -6.91], [4.358, 2.115, -6.934], [0.003, 6.554, -6.893], [-0.013, 2.16, -6.915], [6.504, 2.168, -5.366], [6.504, 6.504, -5.366], [2.168, 2.168, -5.366], [2.168, 6.504, -5.366], [6.504, 4.336, -3.833], [6.504, 8.672, -3.833], [2.168, 4.336, -3.833], [2.168, 8.672, -3.833], [0.0, 0.0, -2.3], [0.0, 4.336, -2.3], [4.336, 0.0, -2.3], [4.336, 4.336, -2.3], [0.0, 2.168, -0.766], [0.0, 6.504, -0.766], [4.336, 2.168, -0.766], [4.336, 6.504, -0.766], [2.168, 6.504, 0.766], [2.168, 2.168, 0.766], [6.504, 6.504, 0.766], [6.504, 2.168, 0.766], [2.168, 8.672, 2.3], [2.168, 4.336, 2.3], [6.504, 8.672, 2.3], [6.504, 4.336, 2.3], [4.336, 4.336, 3.833], [4.336, 0.0, 3.833], [0.0, 4.336, 3.833], [0.0, 0.0, 3.833], [4.336, 6.504, 5.366], [4.336, 2.168, 5.366], [0.0, 6.504, 5.366], [0.0, 2.168, 5.366], [6.515, 2.086, 6.878], [6.514, 6.423, 6.876], [2.151, 2.195, 6.941], [2.152, 6.533, 6.94], [6.61, 4.25, 8.401], [6.612, 8.583, 8.403], [2.124, 4.369, 8.522], [2.122, 0.031, 8.526], [4.431, 4.334, 9.952], [4.433, 8.667, 9.951], [-0.012, 4.506, 10.242], [-0.012, 0.134, 10.254], [2.665, 6.811, 11.635], [2.66, 2.476, 11.635], [6.136, 6.099, 11.721], [6.14, 1.768, 11.717], [0.155, 6.049, 12.14], [0.154, 1.68, 12.152], [7.403, 3.919, 12.233], [7.381, 8.251, 12.242], [4.735, 3.979, 12.337], [4.729, 8.316, 12.336], [0.535, 7.958, 12.801], [0.542, 3.591, 12.811], [2.315, 0.36, 12.871], [2.314, 4.695, 12.868], [4.219, 6.179, 13.696], [4.218, 1.843, 13.696], [5.817, 7.423, 13.846], [5.816, 3.085, 13.848], [1.773, 7.006, 14.148], [1.781, 2.671, 14.156], [7.809, 2.675, 14.252], [7.81, 7.015, 14.26], [0.308, 4.82, 14.338], [6.336, 4.959, 14.285], [6.332, 0.627, 14.285], [0.31, 0.48, 14.353], [3.969, 8.328, 14.781], [3.967, 3.991, 14.782], [2.271, 5.181, 14.797], [2.274, 0.844, 14.8], [5.827, 6.962, 15.743], [5.829, 2.625, 15.744], [7.504, 5.737, 15.774], [7.51, 1.397, 15.769], [3.462, 6.048, 16.156], [3.465, 1.713, 16.157], [0.804, 6.14, 16.271], [0.816, 1.798, 16.275], [1.976, 8.294, 16.32], [1.971, 3.966, 16.324], [7.991, 8.213, 16.404], [7.986, 3.876, 16.382], [3.938, 7.915, 16.737], [3.936, 3.582, 16.737], [5.613, 0.456, 16.772], [5.612, 4.791, 16.776], [7.464, 6.134, 17.724], [7.48, 1.79, 17.714], [0.469, 7.342, 17.838], [0.477, 3.032, 17.804], [5.103, 7.063, 18.156], [5.094, 2.708, 18.152], [2.449, 6.946, 18.258], [2.457, 2.616, 18.257], [3.611, 0.444, 18.311], [3.616, 4.782, 18.31], [0.958, 0.536, 18.402], [0.95, 4.89, 18.404], [5.581, 0.833, 18.71], [5.592, 5.198, 18.712], [7.269, 8.303, 18.82], [7.263, 3.958, 18.783], [0.441, 6.944, 19.788], [0.461, 2.608, 19.741], [2.124, 5.734, 19.816], [2.13, 1.392, 19.807], [6.772, 5.99, 20.147], [6.719, 1.762, 20.092], [4.081, 6.154, 20.24], [4.082, 1.813, 20.259], [5.255, 8.322, 20.28], [5.231, 3.998, 20.266], [2.611, 8.204, 20.403], [2.587, 3.875, 20.418], [7.22, 7.841, 20.737], [7.207, 3.614, 20.718], [0.221, 0.444, 20.83], [0.25, 4.75, 20.848]]}}, {"contact_face": "(101)", "contact_strains_percent": [4.5, 1.9], "area_angstrom2": 94.0, "formula": "B32Ga45Ni107Sb40", "electron_barrier_eV": 0.36, "hole_barrier_eV": 0.18, "interface_energy_J_per_m2": 0.83, "k_mesh": [4, 4, 1], "largest_force_eV_per_angstrom": 0.054, "relaxation_settled": true, "thickest_mixed_layer_angstrom": 2.1, "contact_atoms": 139, "contact_atoms_over_3.6_angstrom_from_the_semiconductors": 78, "structure_from_the_learned_potential": {"lattice_angstrom": [[4.336, 8.672, 0.0], [-8.672, 4.336, 0.0], [-3.971, 0.028, 39.034]], "species": ["Ni", "Ni", "Ni", "Ni", "Ni", "Ni", "B", "B", "B", "B", "Ni", "Ni", "Ni", "Ni", "Ni", "Ni", "B", "Ni", "Ni", "B", "B", "B", "Ni", "Ni", "Ni", "Ni", "Ni", "Ga", "Ni", "Ga", "Ni", "Ni", "Ni", "Ni", "Ni", "Ni", "Ni", "Ni", "Ga", "Ga", "Ga", "Sb", "Sb", "Sb", "Sb", "Sb", "Ga", "Ga", "Ga", "Ga", "Ga", "Sb", "Sb", "Sb", "Sb", "Sb", "Ga", "Ga", "Ga", "Ga", "Ga", "Sb", "Sb", "Sb", "Sb", "Sb", "Ga", "Ga", "Ga", "Ga", "Ga", "Sb", "Sb", "Sb", "Sb", "Sb", "Ga", "Ga", "Ga", "Ga", "Ga", "Sb", "Sb", "Sb", "Sb", "Sb", "Ga", "Ga", "Ga", "Ga", "Ga", "Sb", "Sb", "Sb", "Sb", "Sb", "Ga", "Ga", "Ga", "Ga", "Ga", "Sb", "Sb", "Sb", "Sb", "Sb", "Ga", "Ga", "Ga", "Ga", "Ga", "Sb", "Sb", "Sb", "Ni", "Sb", "Sb", "Ga", "Ga", "Ga", "Ni", "Ni", "Ni", "Ga", "Ni", "Ni", "Ga", "Ni", "Ni", "Ni", "Ni", "Ni", "Ni", "Ni", "B", "B", "Ni", "Ni", "Ni", "B", "B", "Ni", "Ni", "Ni", "Ni", "Ni", "B", "B", "B", "B", "Ni", "Ni", "Ni", "Ni", "Ni", "Ni", "Ni", "Ni", "Ni", "Ni", "Ni", "Ni", "Ni", "Ni", "Ni", "Ni", "B", "B", "B", "B", "Ni", "Ni", "Ni", "Ni", "Ni", "Ni", "Ni", "Ni", "B", "B", "B", "B", "Ni", "Ni", "Ni", "Ni", "Ni", "Ni", "Ni", "Ni", "Ni", "Ni", "Ni", "Ni", "Ni", "Ni", "Ni", "Ni", "B", "B", "B", "B", "Ni", "Ni", "Ni", "Ni", "Ni", "Ni", "Ni", "Ni", "B", "B", "B", "B", "Ni", "Ni", "Ni", "Ni", "Ni", "Ni", "Ni", "Ni", "Ni", "Ni"], "cartesian_positions_angstrom": [[-7.156, 6.178, -15.128], [-0.605, 8.308, -15.102], [1.8, 9.109, -15.058], [-4.394, 12.72, -15.07], [-2.186, 6.247, -15.042], [-4.648, 6.92, -15.021], [-3.661, 10.826, -14.783], [-1.537, 4.331, -14.587], [-2.708, 8.07, -14.233], [-0.666, 1.456, -14.105], [-6.363, 3.694, -14.121], [-3.959, 4.486, -14.056], [2.542, 6.665, -14.068], [-4.509, 9.155, -14.102], [0.16, 5.879, -13.987], [-2.032, 9.959, -13.997], [-5.722, 5.567, -13.95], [-2.356, 2.584, -13.923], [0.09, 3.377, -13.847], [0.872, 7.813, -13.804], [1.779, 4.859, -13.397], [-4.73, 2.701, -13.388], [-6.122, 7.348, -12.986], [-7.813, 5.247, -12.962], [-1.236, 7.596, -12.906], [0.314, 9.553, -12.864], [2.82, 8.79, -12.874], [-3.44, 6.444, -12.833], [-1.758, 4.736, -12.662], [-4.029, 11.443, -12.575], [-3.159, 8.934, -12.149], [-5.364, 5.038, -12.066], [-5.583, 9.659, -11.957], [1.193, 7.093, -11.932], [-3.557, 3.131, -11.845], [-1.708, 11.141, -11.863], [-1.056, 2.408, -11.792], [0.686, 4.484, -11.738], [-7.453, 6.553, -11.066], [-0.874, 6.31, -11.023], [-1.16, 9.059, -10.874], [-4.694, 7.652, -10.725], [2.083, 9.189, -10.524], [-2.096, 4.144, -10.024], [-6.484, 4.063, -10.015], [1.951, 5.725, -9.791], [4.166, 8.665, -8.685], [-0.073, 8.737, -8.645], [0.035, 4.313, -8.413], [-4.35, 4.292, -8.442], [-4.708, 8.671, -8.22], [0.009, 10.795, -6.92], [-4.347, 6.445, -6.865], [-4.326, 10.928, -6.919], [0.025, 2.09, -6.954], [-0.024, 6.581, -6.948], [2.168, 6.504, -5.366], [-2.168, 2.168, -5.366], [-2.168, 6.504, -5.366], [-2.168, 10.84, -5.366], [-6.504, 6.504, -5.366], [2.168, 8.672, -3.833], [-2.168, 4.336, -3.833], [-2.168, 8.672, -3.833], [-6.504, 4.336, -3.833], [-6.504, 8.672, -3.833], [-4.336, 8.672, -2.3], [0.0, 0.0, -2.3], [0.0, 4.336, -2.3], [0.0, 8.672, -2.3], [-4.336, 4.336, -2.3], [-4.336, 10.84, -0.766], [0.0, 2.168, -0.766], [0.0, 6.504, -0.766], [0.0, 10.84, -0.766], [-4.336, 6.504, -0.766], [-2.168, 6.504, 0.766], [-2.168, 10.84, 0.766], [-6.504, 6.504, 0.766], [2.168, 6.504, 0.766], [-2.168, 2.168, 0.766], [-2.168, 8.672, 2.3], [-6.504, 4.336, 2.3], [-6.504, 8.672, 2.3], [2.168, 8.672, 2.3], [-2.168, 4.336, 2.3], [0.0, 4.336, 3.833], [0.0, 8.672, 3.833], [-4.336, 4.336, 3.833], [-4.336, 8.672, 3.833], [0.0, 0.0, 3.833], [0.0, 6.504, 5.366], [0.0, 10.84, 5.366], [-4.336, 6.504, 5.366], [-4.336, 10.84, 5.366], [0.0, 2.168, 5.366], [-6.502, 6.569, 6.877], [2.172, 6.534, 6.919], [-2.18, 2.164, 6.954], [-2.161, 6.424, 6.877], [-2.171, 10.844, 6.887], [-2.22, 8.6, 8.339], [-6.536, 4.397, 8.359], [2.12, 4.37, 8.478], [2.255, 8.658, 8.535], [-2.096, 4.337, 8.544], [-0.059, 8.556, 9.837], [-4.378, 4.513, 9.891], [-4.343, 8.612, 9.929], [0.066, 3.729, 10.116], [0.138, 0.463, 10.128], [-0.511, 10.87, 11.11], [-4.019, 10.787, 11.443], [-4.634, 6.578, 11.659], [0.247, 2.173, 11.81], [-0.441, 6.937, 12.004], [-2.108, 1.535, 12.158], [-7.101, 4.662, 12.522], [2.545, 7.389, 12.805], [0.439, 4.318, 12.944], [-1.974, 11.134, 13.055], [-5.804, 9.418, 13.123], [-3.834, 3.205, 13.188], [-2.458, 5.276, 13.19], [-6.468, 7.016, 13.303], [-0.037, 9.349, 13.395], [-3.459, 9.268, 13.922], [-1.405, 3.097, 13.976], [-4.077, 6.846, 14.128], [-1.68, 7.58, 14.146], [0.35, 1.268, 14.265], [0.784, 6.958, 14.283], [2.356, 9.067, 14.355], [-5.656, 4.785, 14.357], [-5.119, 2.89, 14.692], [1.664, 5.177, 14.74], [-3.066, 11.776, 15.151], [3.221, 6.604, 15.167], [-0.876, 5.257, 15.172], [0.262, 8.736, 15.253], [-6.26, 6.553, 15.235], [-3.297, 4.435, 15.267], [0.769, 3.414, 15.317], [-1.509, 9.82, 15.364], [-5.496, 8.422, 15.387], [-3.442, 1.981, 15.416], [-2.608, 6.389, 15.501], [3.922, 8.578, 15.502], [-1.626, 3.492, 15.91], [-3.81, 10.132, 16.02], [-3.169, 8.135, 16.348], [-4.716, 6.049, 16.384], [-0.694, 7.382, 16.379], [-7.188, 5.218, 16.391], [-1.013, 1.621, 16.414], [1.777, 8.162, 16.46], [-5.265, 3.501, 16.59], [1.236, 5.691, 16.58], [-2.288, 5.514, 17.265], [-4.455, 11.977, 17.226], [-0.378, 3.838, 17.43], [-2.532, 10.321, 17.503], [-2.817, 3.036, 17.479], [-4.99, 9.511, 17.485], [-6.559, 7.452, 17.46], [-0.057, 9.609, 17.475], [-5.938, 5.562, 17.946], [0.528, 7.696, 17.952], [-4.98, 2.681, 18.412], [1.538, 4.86, 18.396], [-4.173, 7.102, 18.478], [2.362, 9.273, 18.504], [-1.768, 7.887, 18.484], [0.418, 1.397, 18.486], [-4.284, 4.614, 18.614], [2.222, 6.778, 18.606], [-6.69, 3.811, 18.625], [-0.19, 5.952, 18.624], [-3.47, 9.009, 18.709], [-1.281, 2.519, 18.682], [-2.537, 6.12, 19.131], [4.047, 8.286, 19.103], [-1.886, 4.24, 19.625], [-4.036, 10.747, 19.633], [-5.628, 8.67, 19.643], [-3.465, 2.164, 19.644], [0.62, 3.541, 19.62], [-1.526, 10.023, 19.662], [-6.141, 6.174, 19.828], [0.369, 8.339, 19.807], [-3.204, 8.196, 20.522], [-1.028, 1.73, 20.528], [-1.308, 6.512, 20.68], [-7.789, 4.346, 20.712], [-3.717, 5.691, 20.708], [2.813, 7.908, 20.645], [1.226, 5.792, 20.695], [-5.285, 3.63, 20.717], [1.837, 3.882, 21.175], [-0.323, 10.428, 21.231], [-5.86, 5.357, 21.652], [0.615, 7.526, 21.609], [-5.022, 9.758, 21.711], [-2.894, 3.254, 21.724], [-2.629, 10.587, 21.73], [-0.475, 4.07, 21.716], [-5.174, 7.272, 21.858], [1.326, 9.432, 21.848], [1.1, 2.142, 21.884], [-1.08, 8.646, 21.861], [-4.366, 11.688, 21.916], [-2.196, 5.179, 21.926], [-3.364, 8.821, 22.393], [-1.208, 2.341, 22.408], [-2.782, 6.904, 22.87], [-0.61, 0.431, 22.857], [2.188, 7.048, 22.773], [-4.343, 4.849, 22.899], [-0.309, 6.221, 22.834], [-6.765, 4.05, 22.899], [1.67, 4.559, 23.016], [-0.524, 11.019, 23.115], [-4.065, 10.868, 23.74], [-1.928, 4.341, 23.75]]}, "structure_relaxed_in_r2scan": {"lattice_angstrom": [[4.336, 8.672, 0.0], [-8.672, 4.336, 0.0], [-3.978, 0.053, 38.994]], "species": ["Ni", "Ni", "Ni", "Ni", "Ni", "Ni", "B", "B", "B", "B", "Ni", "Ni", "Ni", "Ni", "Ni", "Ni", "B", "Ni", "Ni", "B", "B", "B", "Ni", "Ni", "Ni", "Ni", "Ni", "Ga", "Ni", "Ga", "Ni", "Ni", "Ni", "Ni", "Ni", "Ni", "Ni", "Ni", "Ga", "Ga", "Ga", "Sb", "Sb", "Sb", "Sb", "Sb", "Ga", "Ga", "Ga", "Ga", "Ga", "Sb", "Sb", "Sb", "Sb", "Sb", "Ga", "Ga", "Ga", "Ga", "Ga", "Sb", "Sb", "Sb", "Sb", "Sb", "Ga", "Ga", "Ga", "Ga", "Ga", "Sb", "Sb", "Sb", "Sb", "Sb", "Ga", "Ga", "Ga", "Ga", "Ga", "Sb", "Sb", "Sb", "Sb", "Sb", "Ga", "Ga", "Ga", "Ga", "Ga", "Sb", "Sb", "Sb", "Sb", "Sb", "Ga", "Ga", "Ga", "Ga", "Ga", "Sb", "Sb", "Sb", "Sb", "Sb", "Ga", "Ga", "Ga", "Ga", "Ga", "Sb", "Sb", "Sb", "Ni", "Sb", "Sb", "Ga", "Ga", "Ga", "Ni", "Ni", "Ni", "Ga", "Ni", "Ni", "Ga", "Ni", "Ni", "Ni", "Ni", "Ni", "Ni", "Ni", "B", "B", "Ni", "Ni", "Ni", "B", "B", "Ni", "Ni", "Ni", "Ni", "Ni", "B", "B", "B", "B", "Ni", "Ni", "Ni", "Ni", "Ni", "Ni", "Ni", "Ni", "Ni", "Ni", "Ni", "Ni", "Ni", "Ni", "Ni", "Ni", "B", "B", "B", "B", "Ni", "Ni", "Ni", "Ni", "Ni", "Ni", "Ni", "Ni", "B", "B", "B", "B", "Ni", "Ni", "Ni", "Ni", "Ni", "Ni", "Ni", "Ni", "Ni", "Ni", "Ni", "Ni", "Ni", "Ni", "Ni", "Ni", "B", "B", "B", "B", "Ni", "Ni", "Ni", "Ni", "Ni", "Ni", "Ni", "Ni", "B", "B", "B", "B", "Ni", "Ni", "Ni", "Ni", "Ni", "Ni", "Ni", "Ni", "Ni", "Ni"], "cartesian_positions_angstrom": [[-7.143, 6.173, -15.123], [-0.607, 8.305, -15.097], [1.795, 9.101, -15.049], [-4.399, 12.728, -15.053], [-2.194, 6.251, -15.025], [-4.651, 6.924, -15.02], [-3.665, 10.823, -14.768], [-1.545, 4.325, -14.572], [-2.717, 8.073, -14.209], [-0.683, 1.472, -14.077], [-6.355, 3.683, -14.102], [-3.947, 4.476, -14.047], [2.541, 6.666, -14.072], [-4.519, 9.16, -14.093], [0.167, 5.864, -13.988], [-2.019, 9.956, -13.997], [-5.704, 5.558, -13.955], [-2.366, 2.583, -13.909], [0.097, 3.378, -13.868], [0.872, 7.799, -13.804], [1.795, 4.873, -13.377], [-4.696, 2.717, -13.35], [-6.106, 7.349, -12.988], [-7.807, 5.252, -12.99], [-1.227, 7.588, -12.912], [0.298, 9.531, -12.85], [2.818, 8.781, -12.878], [-3.455, 6.44, -12.82], [-1.757, 4.744, -12.656], [-4.023, 11.445, -12.584], [-3.157, 8.919, -12.171], [-5.361, 4.979, -12.072], [-5.567, 9.672, -11.947], [1.203, 7.044, -11.95], [-3.529, 3.051, -11.788], [-1.709, 11.123, -11.864], [-1.01, 2.409, -11.82], [0.704, 4.455, -11.75], [-7.42, 6.51, -11.065], [-0.854, 6.309, -11.02], [-1.191, 9.026, -10.849], [-4.695, 7.643, -10.714], [2.009, 9.278, -10.569], [-2.071, 4.15, -10.03], [-6.499, 4.027, -9.993], [1.917, 5.72, -9.784], [4.104, 8.689, -8.728], [-0.122, 8.755, -8.619], [0.025, 4.314, -8.373], [-4.352, 4.306, -8.46], [-4.813, 8.698, -8.198], [0.009, 10.82, -6.908], [-4.348, 6.455, -6.872], [-4.326, 10.957, -6.928], [0.023, 2.083, -6.946], [-0.021, 6.59, -6.931], [2.168, 6.504, -5.366], [-2.168, 2.168, -5.366], [-2.168, 6.504, -5.366], [-2.168, 10.84, -5.366], [-6.504, 6.504, -5.366], [2.168, 8.672, -3.833], [-2.168, 4.336, -3.833], [-2.168, 8.672, -3.833], [-6.504, 4.336, -3.833], [-6.504, 8.672, -3.833], [-4.336, 8.672, -2.3], [0.0, 0.0, -2.3], [0.0, 4.336, -2.3], [0.0, 8.672, -2.3], [-4.336, 4.336, -2.3], [-4.336, 10.84, -0.766], [0.0, 2.168, -0.766], [0.0, 6.504, -0.766], [0.0, 10.84, -0.766], [-4.336, 6.504, -0.766], [-2.168, 6.504, 0.766], [-2.168, 10.84, 0.766], [-6.504, 6.504, 0.766], [2.168, 6.504, 0.766], [-2.168, 2.168, 0.766], [-2.168, 8.672, 2.3], [-6.504, 4.336, 2.3], [-6.504, 8.672, 2.3], [2.168, 8.672, 2.3], [-2.168, 4.336, 2.3], [0.0, 4.336, 3.833], [0.0, 8.672, 3.833], [-4.336, 4.336, 3.833], [-4.336, 8.672, 3.833], [0.0, 0.0, 3.833], [0.0, 6.504, 5.366], [0.0, 10.84, 5.366], [-4.336, 6.504, 5.366], [-4.336, 10.84, 5.366], [0.0, 2.168, 5.366], [-6.504, 6.572, 6.877], [2.175, 6.538, 6.918], [-2.182, 2.17, 6.955], [-2.159, 6.415, 6.874], [-2.171, 10.851, 6.887], [-2.205, 8.602, 8.322], [-6.531, 4.397, 8.36], [2.129, 4.376, 8.473], [2.266, 8.665, 8.525], [-2.092, 4.338, 8.547], [-0.048, 8.566, 9.846], [-4.373, 4.536, 9.908], [-4.321, 8.613, 9.912], [0.076, 3.72, 10.094], [0.14, 0.448, 10.118], [-0.495, 10.878, 11.109], [-4.007, 10.778, 11.448], [-4.636, 6.611, 11.662], [0.272, 2.174, 11.784], [-0.475, 6.931, 12.02], [-2.084, 1.519, 12.158], [-7.07, 4.673, 12.516], [2.579, 7.394, 12.814], [0.427, 4.305, 12.945], [-1.977, 11.139, 13.059], [-5.847, 9.434, 13.125], [-3.812, 3.153, 13.207], [-2.467, 5.231, 13.204], [-6.461, 7.001, 13.31], [-0.042, 9.338, 13.41], [-3.469, 9.254, 13.927], [-1.395, 3.056, 13.999], [-4.078, 6.822, 14.146], [-1.682, 7.563, 14.185], [0.368, 1.269, 14.277], [0.792, 6.95, 14.27], [2.371, 9.057, 14.372], [-5.653, 4.772, 14.384], [-5.116, 2.859, 14.689], [1.655, 5.169, 14.749], [-3.056, 11.762, 15.18], [3.207, 6.614, 15.19], [-0.879, 5.244, 15.182], [0.246, 8.713, 15.265], [-6.262, 6.551, 15.248], [-3.301, 4.407, 15.296], [0.766, 3.41, 15.328], [-1.51, 9.805, 15.372], [-5.485, 8.431, 15.383], [-3.438, 1.956, 15.421], [-2.613, 6.359, 15.52], [3.942, 8.574, 15.511], [-1.614, 3.47, 15.92], [-3.819, 10.112, 16.01], [-3.16, 8.105, 16.36], [-4.718, 6.042, 16.398], [-0.686, 7.365, 16.402], [-7.196, 5.207, 16.407], [-1.002, 1.606, 16.451], [1.769, 8.166, 16.472], [-5.26, 3.499, 16.591], [1.234, 5.694, 16.582], [-2.289, 5.502, 17.28], [-4.463, 11.978, 17.241], [-0.372, 3.837, 17.438], [-2.546, 10.314, 17.496], [-2.822, 3.026, 17.474], [-4.991, 9.506, 17.477], [-6.555, 7.461, 17.449], [-0.08, 9.62, 17.471], [-5.947, 5.569, 17.953], [0.53, 7.721, 17.966], [-4.98, 2.694, 18.413], [1.528, 4.862, 18.394], [-4.176, 7.104, 18.476], [2.346, 9.27, 18.512], [-1.77, 7.896, 18.482], [0.423, 1.391, 18.503], [-4.288, 4.623, 18.598], [2.218, 6.778, 18.602], [-6.688, 3.808, 18.613], [-0.191, 5.966, 18.616], [-3.475, 9.01, 18.709], [-1.282, 2.51, 18.674], [-2.536, 6.13, 19.132], [4.03, 8.291, 19.109], [-1.882, 4.238, 19.615], [-4.044, 10.748, 19.631], [-5.632, 8.688, 19.632], [-3.469, 2.183, 19.638], [0.614, 3.55, 19.618], [-1.542, 10.048, 19.652], [-6.146, 6.196, 19.818], [0.351, 8.368, 19.809], [-3.203, 8.184, 20.511], [-1.029, 1.716, 20.514], [-1.304, 6.509, 20.67], [-7.785, 4.338, 20.698], [-3.718, 5.682, 20.694], [2.808, 7.898, 20.646], [1.218, 5.802, 20.692], [-5.287, 3.639, 20.706], [1.844, 3.886, 21.154], [-0.33, 10.43, 21.212], [-5.869, 5.368, 21.633], [0.616, 7.545, 21.597], [-5.029, 9.762, 21.705], [-2.897, 3.266, 21.713], [-2.639, 10.589, 21.722], [-0.479, 4.077, 21.71], [-5.178, 7.276, 21.844], [1.326, 9.45, 21.83], [1.091, 2.149, 21.854], [-1.091, 8.653, 21.846], [-4.365, 11.688, 21.903], [-2.195, 5.181, 21.903], [-3.367, 8.82, 22.366], [-1.209, 2.34, 22.379], [-2.787, 6.904, 22.847], [-0.607, 0.429, 22.846], [2.186, 7.069, 22.766], [-4.359, 4.866, 22.878], [-0.311, 6.247, 22.814], [-6.776, 4.068, 22.877], [1.66, 4.563, 22.995], [-0.538, 11.03, 23.091], [-4.067, 10.879, 23.733], [-1.942, 4.365, 23.728]]}}], "notes_on_the_results": {"notes": ["in 1 of its 3 cells the two crystals have mixed, so the interface isn't abrupt: the barrier there is that of the mixed layer found, and not of the contact's own crystal and face, and the interface energy includes the heat of that reaction, as far as this thin cell and short search let it go", "the search could add or remove atoms at the chemical potentials given, as if from a reservoir, and the interface energy includes what that gained; had the two crystals been their only source, with pure elements left over, the same cells would give 1.10 J/m², or less if those elements reacted in turn", "the calculated gap is 0.2 to 0.4 eV narrower than the measured one"]}, "run_times": ["structure search with the learned potential PET-MAD, 4 runs (165 to 254 atoms): 1,115 to 1,826 s each on 16 vCPUs (AMD EPYC).", "r²SCAN relaxation in our DFT code, 2 runs (224 to 254 atoms): 336 to 450 s each on 60 vCPUs (Intel Xeon).", "r²SCAN single point in our DFT code (254 atoms): 2,117 s on 60 vCPUs (Intel Xeon).", "r²SCAN relaxation in our DFT code (165 atoms): 304 s on 16 vCPUs (Intel Xeon).", "r²SCAN single point in our DFT code, 2 runs (165 to 224 atoms): 214 to 456 s each on 60 vCPUs (AMD EPYC, Intel Xeon)."]}